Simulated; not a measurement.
{"formula": "Ba2RhPt3Ge4", "space_group": "P-4m2", "property": "Bader charges", "method": {"name": "r²SCAN, with Bader's analysis of the density", "program": "our DFT code", "known_error": "In our tests on over 100 crystals, our DFT code's and VASP's mean charges of an element differed by 0.01 e in the median, and by about 0.3 e at most, in perchlorates, where our DFT code's match a calculation with all the electrons."}, "notes": ["Sites are numbered by element in the order of the structure's list, and are given only where an element's atoms differ by 0.05 e or more.", "A Bader charge is not an oxidation state: in a salt it's usually smaller, and in an alloy it also counts how the atoms share the space.", "Our own script averages the atoms' charges, and gives any maximum of the density on a bond between two like atoms of a non-metal or metalloid to those atoms.", "Electrons between the atoms, as in an electride, count as an atom's unless the density has a maximum there.", "The values leave out spin–orbit coupling."], "structure": {"cell": {"a": 4.461, "c": 10.408}, "sites": [["Ba", "2g", 0, 0.5, 0.2537], ["Rh", "1a", 0, 0, 0], ["Pt", "1b", 0.5, 0.5, 0], ["Pt", "2g", 0, 0.5, 0.6185], ["Ge", "1c", 0.5, 0.5, 0.5], ["Ge", "1d", 0, 0, 0.5], ["Ge", "2g", 0, 0.5, 0.8825]], "relaxed_in": "r²SCAN", "starting_structure": "a calculated one from the Alexandria database"}, "values": {"mean_charges_e": {"Ba": 1.29, "Rh": -0.48, "Pt": -1.04, "Ge": 0.25}, "charges_of_unlike_sites_e": {"Pt1": -0.88, "Pt2": -1.12, "Ge1": 0.33, "Ge2": 0.33, "Ge3": 0.18}, "mean_basin_volumes_Å3": {"Ba": 23.6, "Rh": 20.3, "Pt": 24.1, "Ge": 16.9}}, "ground_state": {"method": "r²SCAN", "program": "our DFT code", "energy_above_hull_meV_per_atom": 59, "magnetic_order": "none"}, "run_times": {"this_property": ["Our DFT code, r²SCAN single point with Bader charges (10 atoms, 432 k-points): 48 s on 4 vCPUs (AMD EPYC)."]}}